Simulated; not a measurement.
{"formula": "AgScTe2", "space_group": "P2/m", "property": "effective masses", "method": {"name": "r²SCAN+rVV10 without spin–orbit coupling or phonons, as the bare bands' conductivity masses, averaged over each edge's carriers at 300 K", "program": "The DFT code and BoltzTraP2 26.3.1", "known_error": "In our tests against HSE06 with spin–orbit coupling, r²SCAN's mean masses were 8% off for the electrons of 12 semiconductors and 13% off for the holes of nine, which were mostly too light."}, "notes": ["A carrier's mass is the harmonic mean over directions.", "The distance to the next band is the least at one k-point, among the states within 0.1 eV of the edge.", "Spin–orbit coupling on its heavy atoms can change the masses markedly.", "Coordinates of k are in the reciprocal axes of the conventional cell.", "The remaining notes are on the crystal's structure and ground state.", "r²SCAN+rVV10 puts Cu's and Ag's filled d levels too high, so such a compound's gap is typically 0.6 to 1.1 eV too narrow, and can close.", "With spin–orbit coupling a gap in r²SCAN+rVV10 is usually too narrow, so it needn't be nearer the real one than the gap without."], "caution": "The crystal's structure or ground state is in some doubt; see the notes after the results.", "structure": {"cell": {"a": 7.315, "b": 4.242, "c": 7.366, "beta": 90.44}, "sites": [["Ag", "2m", 0.3239, 0, 0.5886], ["Sc", "1a", 0, 0, 0], ["Sc", "1e", 0.5, 0.5, 0], ["Te", "2m", 0.33, 0, 0.2175], ["Te", "2n", 0.1565, 0.5, 0.7736]], "relaxed_in": "r²SCAN+rVV10", "starting_structure": "a calculated one from the Alexandria database"}, "values": {"electron_mass_mₑ": 0.6, "electron_masses_by_direction_mₑ": {"at 10° from [101]": 0.38, "at 11° from [10−1]": 0.76, "along b": 0.95}, "electron_density_of_states_mass_mₑ": 0.59, "effective_density_of_conduction_states_at_300_K_per_cm3": 1.1e+19, "conduction_bottom_at": "zone-boundary point k = (0.5, 0.5, −0.5)", "distance_to_the_next_conduction_band_eV": 0.26, "hole_mass_mₑ": 0.31, "hole_masses_by_direction_mₑ": {"at 6° from the normal to the bc plane": 0.18, "along b": 0.31, "at 6° from c": 1.0}, "hole_density_of_states_mass_mₑ": 0.43, "effective_density_of_valence_states_at_300_K_per_cm3": 7e+18, "valence_top_at": "Γ", "distance_to_the_next_valence_band_eV": 0.0}, "ground_state": {"method": "r²SCAN+rVV10", "program": "dft", "energy_above_hull_meV_per_atom": 43, "magnetic_order": "none"}, "notes_on_the_results": {"notes": ["The remaining notes are on the crystal's structure and ground state.", "Another structure of this formula, one built by analogy with a form of AgScSe₂, in space group P-3m1, lies 39 meV per atom below the crystal."]}, "run_times": {"this_property": ["r²SCAN+rVV10 single point with band energies, 6 runs (8 atoms, 90 k-points): from 6 s (bands at 70 k-points) to 15 s (bands at 320 k-points) on 16 vCPUs (AMD EPYC), summing to 57 s.", "BoltzTraP2, band interpolation and Boltzmann transport (8 atoms, 5 bands, 706 irreducible k-points): 34 s on 4 vCPUs (AMD EPYC).", "Together these used 17 vCPU-minutes."]}}